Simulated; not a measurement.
{"material": "amorphous SiO₂/largely crystalline HfO₂ with an oxide layer of 50% Nb and 50% Zr, at 10.9×10¹⁴ cations/cm²", "family": "thinner and thicker dipole layers between amorphous silica and largely crystalline hafnia", "design": {"dopant": "Zr", "codopant": "Nb", "share": 50, "cations": 12}, "added_cations_1e14_per_cm2": {"Nb": 5.44, "Zr": 5.44}, "method": "Learned potentials made this structure. NEP89 quenched the two films, and PET-MAD relaxed them, and then, with every mass set to 25 u, melted the middle of the stack at 5000 K, held it at 3200 K for 4.5 ps, cooled it to 1400 K in 9 ps and then to 100 K, and relaxed it. r²SCAN at 500 eV (PAW, Γ point, dipole correction) then relaxed it for up to 12 steps, towards 0.12 eV/Å. Atoms tagged 0 stayed where the potentials put them, and those tagged 2 moved as one body. The undoped stacks' and crystalline oxides' values were calculated beforehand in the DFT code, with the same PAW files. A threshold shift is the vacuum step of a blank, which is the same stack with a layer of HfO₂, less this stack's. The blank's layer has as many cations as this one. What HSE06 adds to the blank is taken from a blank with eight. No cell was tested for whether bonds still join the silica to the hafnia.", "check_against_measurements": "At this dose the method failed its check. With La, Al and Y, mean shifts from the blank were 0.37 V off, where predicting no shift gives 0.29, though the three came out in the measured order. From the stack with no layer, which wasn't the check's zero, they were 0.20 V off. The measured values were interpolated or scaled from other doses, and the other elements and quantities are unchecked at this one. No measured shift was compared for Nb. No measured shift was compared for Zr.", "limits": "There is no silicon channel, gate metal or fixed charge, and the layer was put at the interface by hand. The potentials have no explicit long-range electrostatics. PET-MAD's energies favour large dipoles more than r²SCAN's do, so it probably exaggerates differences between layers. The slab's free faces can set its gap. The melt's height is fixed by an assumed volume for each oxide, which the added thickness mostly repeats.", "note": "This is one small glass. Its step scatters from glass to glass by 0.6 to 1.2 V, depending on the layer, so only the mean of many is a prediction. A state's shares are as the DFT code divides it among the atoms, and another division would give other shares.", "zero_of_the_shifts": "The blank only adds HfO₂ to HfO₂, which should shift nothing, yet its vacuum step lies 0.41 ± 0.05 V from that of the stack with no layer, for an unknown cause. So the zero of these shifts is unsure by about that much, and those from the blank were mostly more negative than the measured ones. This layer's mean shift is negative from the blank and positive from the stack with no layer, so the calculation doesn't show which way it moves a threshold.", "threshold_shift_of_all_cells_V": {"mean": -0.252, "standard_error": 0.07, "cells": 127, "mean_from_the_stack_with_no_layer": 0.148}, "r2SCAN": {"vacuum_step_hafnia_less_silica_eV": -0.936, "slab_gap_eV": 3.393, "highest_filled_state_shares": {"O": 0.95, "Si": 0.0, "Hf": 0.05, "Nb": 0.0, "Zr": 0.0}, "lowest_empty_state_shares": {"O": 0.32, "Si": 0.0, "Hf": 0.03, "Nb": 0.62, "Zr": 0.03}, "threshold_shift_V": -0.955, "largest_force_left_eV_per_angstrom": 0.117, "dopants": {"Nb": {"effective_coordination_number": 5.02, "oxygen_bond_angstrom": 1.948, "share_of_its_oxygens_on_Si": 0.17, "share_of_its_oxygens_on_Hf": 0.6}, "Zr": {"effective_coordination_number": 5.3, "oxygen_bond_angstrom": 2.073, "share_of_its_oxygens_on_Si": 0.38, "share_of_its_oxygens_on_Hf": 0.41}}, "Si_O_Si_bridges": 41, "oxygens_on_one_Si": 14, "O_O_bonds": 0}, "structure_from_the_learned_potentials": {"cell_angstrom": [10.5, 10.5, 31.0], "elements": "O Si O O O O O O Si Si O O O Si O O O Si O O Si O O O Si Si O Si Si Si Si O O O O O O Si Si O Si O Si O O O O O Si Si O O O Si O O O Si O O Si O Si O O Si Si O O O O O Hf O O O Hf O O O O O O O O O Hf O Hf O O O O O O O Hf O O O O O Hf O Hf O O O Hf O Hf Hf Hf O O O Hf O Hf Hf O O O Hf Hf O Hf O Hf O O Hf O O O Hf O Hf Hf Hf O Hf O O O O O O O Nb O Nb Nb O Zr O O O Zr Nb Nb O Zr O O O Zr O O O O Nb O Zr O O O O O O O O Zr", "tags": "110000110001111101010001101100011000100010010101110001001001010101101000212111222211222212122122111221111212222212121111211221222122111112122111111111111111111111111111111111111111111", "positions_angstrom": [[1.955, 3.667, 12.808], [0.901, 1.016, 9.459], [7.84, 9.416, 5.777], [8.157, 5.403, 7.566], [1.144, 0.239, 6.024], [3.814, 4.537, 5.764], [6.357, 8.783, 10.472], [7.043, 0.778, 9.631], [5.002, 1.686, 6.3], [2.759, 5.348, 6.727], [5.724, 2.92, 5.554], [1.24, 1.145, 13.222], [5.514, 8.047, 12.916], [7.867, 2.803, 16.579], [7.643, 5.289, 14.42], [9.056, 4.048, 12.622], [7.448, 3.324, 9.075], [8.768, 5.243, 11.537], [1.737, 1.59, 8.146], [8.513, 9.374, 18.41], [8.158, 5.497, 5.939], [0.932, 2.723, 5.826], [3.029, 6.828, 6.146], [9.254, 4.892, 10.008], [9.318, 8.259, 11.856], [9.995, 9.21, 8.83], [9.714, 8.6, 10.297], [4.737, 1.058, 11.257], [6.322, 9.556, 6.343], [4.019, 7.942, 6.761], [8.679, 4.283, 8.617], [5.02, 5.482, 10.135], [9.405, 6.659, 11.999], [1.177, 5.092, 6.626], [6.14, 9.698, 7.961], [0.122, 8.522, 5.781], [0.568, 1.588, 15.929], [4.744, 5.787, 8.623], [5.435, 4.437, 6.008], [9.903, 0.354, 8.879], [7.894, 3.818, 13.786], [5.652, 0.36, 5.683], [0.051, 3.935, 6.404], [0.077, 8.889, 12.686], [9.838, 3.474, 7.798], [5.422, 2.482, 10.554], [8.956, 8.503, 7.817], [6.556, 3.26, 13.064], [1.68, 1.205, 14.838], [6.352, 2.167, 9.159], [4.578, 7.365, 8.198], [5.369, 8.294, 5.929], [9.338, 4.465, 5.45], [6.378, 9.113, 12.086], [8.583, 6.984, 5.539], [2.973, 9.179, 6.671], [0.971, 2.131, 10.683], [1.333, 9.26, 6.628], [5.412, 1.902, 7.845], [3.382, 1.657, 11.842], [9.041, 8.372, 6.195], [4.553, 0.099, 9.943], [1.845, 1.586, 6.526], [8.31, 2.816, 15.011], [5.596, 4.886, 7.57], [1.827, 2.226, 12.115], [6.022, 9.998, 9.487], [3.397, 1.702, 6.117], [2.883, 2.298, 14.941], [3.217, 5.222, 8.31], [0.969, 8.95, 8.184], [6.674, 5.241, 5.309], [6.483, 7.796, 25.264], [6.995, 4.148, 16.88], [10.44, 6.057, 25.638], [1.868, 3.938, 20.816], [9.821, 8.008, 17.606], [9.77, 2.537, 22.011], [2.381, 9.553, 25.685], [5.186, 9.545, 25.634], [2.7, 4.298, 23.861], [10.48, 4.309, 23.674], [6.669, 9.652, 21.811], [6.684, 2.522, 21.882], [2.382, 6.048, 25.679], [7.956, 0.799, 23.873], [6.482, 0.796, 25.261], [7.628, 9.55, 25.691], [0.043, 4.359, 21.539], [10.487, 0.8, 23.677], [9.268, 9.523, 21.808], [10.432, 2.561, 25.628], [2.706, 0.798, 23.87], [2.348, 7.369, 11.599], [5.237, 7.79, 23.676], [7.958, 7.803, 23.88], [2.835, 9.61, 20.46], [1.28, 9.456, 21.794], [5.737, 0.166, 12.215], [5.229, 4.295, 23.668], [2.376, 2.552, 25.68], [9.685, 7.444, 19.691], [5.608, 0.895, 21.586], [4.228, 4.287, 20.089], [3.066, 2.513, 19.952], [10.488, 7.814, 23.685], [9.264, 2.816, 17.476], [7.952, 4.304, 23.868], [3.82, 6.047, 24.151], [7.623, 2.55, 25.679], [9.07, 6.053, 24.164], [1.232, 4.302, 25.258], [2.774, 5.853, 20.473], [5.235, 0.792, 23.673], [1.281, 6.058, 21.846], [5.185, 6.041, 25.63], [5.602, 7.905, 21.591], [4.008, 0.309, 17.041], [0.252, 7.732, 21.438], [8.066, 5.982, 20.12], [5.181, 2.548, 25.627], [2.83, 6.532, 14.804], [4.526, 8.308, 19.893], [1.238, 7.803, 25.268], [1.233, 0.802, 25.262], [4.084, 6.205, 21.965], [3.822, 9.549, 24.156], [7.628, 6.046, 25.689], [9.066, 2.553, 24.154], [6.783, 4.318, 19.779], [10.438, 9.561, 25.648], [3.816, 2.549, 24.15], [4.107, 2.485, 21.896], [2.029, 10.367, 18.624], [4.093, 9.566, 22.068], [5.42, 4.462, 18.228], [7.071, 7.976, 20.05], [6.478, 4.297, 25.256], [0.134, 0.712, 21.582], [9.074, 9.553, 24.168], [2.707, 7.801, 23.873], [5.669, 4.174, 21.576], [0.202, 9.798, 17.133], [9.253, 6.048, 21.949], [9.713, 4.632, 19.724], [7.177, 5.466, 11.52], [1.298, 2.698, 18.503], [1.966, 7.754, 20.124], [3.067, 9.308, 13.014], [5.4, 0.828, 18.025], [7.97, 8.968, 12.414], [8.068, 9.798, 20.128], [1.742, 9.11, 11.828], [6.042, 9.49, 17.883], [0.076, 1.193, 17.887], [6.866, 0.694, 19.794], [9.522, 5.736, 17.307], [1.626, 10.272, 10.302], [2.89, 4.236, 14.617], [2.246, 9.454, 16.978], [5.58, 7.756, 18.201], [1.29, 7.669, 16.955], [3.712, 7.221, 13.166], [1.932, 1.127, 20.871], [4.261, 5.186, 13.088], [4.264, 6.146, 18.554], [2.883, 6.274, 16.933], [4.039, 4.65, 16.371], [6.884, 1.577, 17.004], [1.337, 4.618, 16.158], [6.983, 6.325, 18.286], [0.313, 4.438, 17.766], [1.701, 5.458, 18.567], [7.536, 6.214, 16.153], [3.684, 8.216, 17.263], [2.159, 10.186, 15.256], [4.327, 0.678, 19.878], [6.627, 6.044, 21.63], [8.628, 7.821, 16.088], [5.733, 7.1, 16.369], [9.724, 0.622, 19.785], [4.588, 2.633, 18.326], [5.566, 4.419, 11.759]]}, "structure_after_r2SCAN": {"cell_angstrom": [10.5, 10.5, 31.0], "elements": "O Si O O O O O O Si Si O O O Si O O O Si O O Si O O O Si Si O Si Si Si Si O O O O O O Si Si O Si O Si O O O O O Si Si O O O Si O O O Si O O Si O Si O O Si Si O O O O O Hf O O O Hf O O O O O O O O O Hf O Hf O O O O O O O Hf O O O O O Hf O Hf O O O Hf O Hf Hf Hf O O O Hf O Hf Hf O O O Hf Hf O Hf O Hf O O Hf O O O Hf O Hf Hf Hf O Hf O O O O O O O Nb O Nb Nb O Zr O O O Zr Nb Nb O Zr O O O Zr O O O O Nb O Zr O O O O O O O O Zr", "tags": "110000110001111101010001101100011000100010010101110001001001010101101000212111222211222212122122111221111212222212121111211221222122111112122111111111111111111111111111111111111111111", "positions_angstrom": [[1.957, 3.813, 12.59], [0.874, 1.048, 9.428], [7.84, 9.416, 5.777], [8.157, 5.403, 7.566], [1.144, 0.239, 6.024], [3.814, 4.537, 5.764], [6.4, 8.816, 10.479], [7.058, 0.784, 9.614], [5.002, 1.686, 6.3], [2.759, 5.348, 6.727], [5.724, 2.92, 5.554], [1.165, 1.306, 13.044], [5.61, 8.101, 12.91], [7.869, 2.966, 16.379], [7.651, 5.34, 14.158], [9.151, 4.079, 12.478], [7.448, 3.324, 9.075], [8.806, 5.304, 11.455], [1.737, 1.59, 8.146], [8.487, 9.57, 18.073], [8.158, 5.497, 5.939], [0.932, 2.723, 5.826], [3.029, 6.828, 6.146], [9.31, 4.957, 9.939], [9.357, 8.318, 11.876], [9.995, 9.21, 8.83], [9.778, 8.63, 10.312], [4.712, 1.08, 11.222], [6.322, 9.556, 6.343], [4.019, 7.942, 6.761], [8.679, 4.283, 8.617], [5.003, 5.535, 10.142], [9.393, 6.717, 11.98], [1.177, 5.092, 6.626], [6.14, 9.698, 7.961], [0.122, 8.522, 5.781], [0.587, 1.795, 15.709], [4.744, 5.787, 8.623], [5.435, 4.437, 6.008], [9.903, 0.354, 8.879], [7.97, 3.849, 13.608], [5.652, 0.36, 5.683], [0.051, 3.935, 6.404], [0.141, 8.898, 12.696], [9.838, 3.474, 7.798], [5.412, 2.483, 10.501], [8.956, 8.503, 7.817], [6.661, 3.216, 12.895], [1.669, 1.368, 14.618], [6.359, 2.163, 9.145], [4.578, 7.365, 8.198], [5.369, 8.294, 5.929], [9.338, 4.465, 5.45], [6.433, 9.194, 12.084], [8.583, 6.984, 5.539], [2.973, 9.179, 6.671], [0.926, 2.23, 10.562], [1.333, 9.26, 6.628], [5.412, 1.902, 7.845], [3.354, 1.727, 11.739], [9.041, 8.372, 6.195], [4.558, 0.092, 9.926], [1.845, 1.586, 6.526], [8.399, 2.905, 14.848], [5.596, 4.886, 7.57], [1.807, 2.353, 11.956], [6.034, 10.008, 9.484], [3.397, 1.702, 6.117], [2.91, 2.414, 14.703], [3.217, 5.222, 8.31], [0.969, 8.95, 8.184], [6.674, 5.241, 5.309], [6.481, 8.024, 24.909], [6.999, 4.324, 16.609], [10.437, 6.285, 25.283], [1.863, 4.15, 20.501], [9.79, 8.207, 17.255], [9.767, 2.759, 21.656], [2.379, 9.782, 25.33], [5.184, 9.773, 25.279], [2.698, 4.526, 23.506], [10.478, 4.537, 23.32], [6.673, 9.885, 21.456], [6.668, 2.754, 21.502], [2.38, 6.276, 25.324], [7.954, 1.027, 23.518], [6.48, 1.025, 24.906], [7.626, 9.778, 25.336], [0.046, 4.578, 21.205], [10.485, 1.028, 23.323], [9.259, 9.735, 21.465], [10.43, 2.789, 25.274], [2.704, 1.026, 23.515], [2.382, 7.404, 11.419], [5.235, 8.018, 23.321], [7.956, 8.031, 23.525], [2.822, 9.816, 20.138], [1.269, 9.668, 21.456], [5.737, 0.222, 12.186], [5.227, 4.523, 23.313], [2.374, 2.781, 25.325], [9.681, 7.65, 19.339], [5.596, 1.125, 21.244], [4.198, 4.489, 19.725], [3.032, 2.722, 19.614], [10.486, 8.042, 23.33], [9.252, 2.986, 17.284], [7.95, 4.532, 23.513], [3.818, 6.276, 23.796], [7.621, 2.778, 25.324], [9.068, 6.281, 23.809], [1.23, 4.53, 24.903], [2.764, 6.066, 20.136], [5.233, 1.02, 23.318], [1.276, 6.28, 21.504], [5.183, 6.269, 25.275], [5.602, 8.126, 21.253], [3.944, 0.488, 16.736], [0.244, 7.948, 21.09], [8.044, 6.213, 19.795], [5.179, 2.776, 25.272], [2.813, 6.675, 14.534], [4.526, 8.521, 19.552], [1.236, 8.031, 24.913], [1.231, 1.03, 24.908], [4.091, 6.417, 21.608], [3.82, 9.777, 23.802], [7.626, 6.274, 25.334], [9.064, 2.782, 23.8], [6.755, 4.589, 19.431], [10.436, 9.789, 25.294], [3.814, 2.777, 23.795], [4.1, 2.706, 21.54], [1.98, 10.579, 18.322], [4.096, 9.788, 21.718], [5.359, 4.641, 17.868], [7.06, 8.183, 19.726], [6.476, 4.526, 24.901], [0.127, 0.926, 21.256], [9.072, 9.782, 23.814], [2.704, 8.029, 23.518], [5.645, 4.408, 21.217], [0.18, 9.987, 16.83], [9.254, 6.27, 21.596], [9.732, 4.861, 19.372], [7.209, 5.467, 11.392], [1.306, 2.895, 18.219], [1.962, 7.968, 19.784], [3.136, 9.344, 12.83], [5.351, 1.002, 17.713], [8.031, 9.089, 12.396], [8.047, 10.018, 19.789], [1.752, 9.114, 11.723], [6.018, 9.674, 17.503], [0.09, 1.361, 17.637], [6.829, 0.896, 19.427], [9.517, 5.905, 16.94], [1.637, 10.343, 10.263], [2.846, 4.357, 14.422], [2.221, 9.639, 16.686], [5.581, 7.949, 17.869], [1.269, 7.857, 16.647], [3.795, 7.257, 12.95], [1.92, 1.34, 20.555], [4.331, 5.219, 13.003], [4.275, 6.363, 18.252], [2.863, 6.482, 16.652], [4.022, 4.813, 16.131], [6.857, 1.752, 16.734], [1.325, 4.786, 15.874], [7.062, 6.604, 17.924], [0.268, 4.631, 17.501], [1.696, 5.659, 18.253], [7.526, 6.392, 15.822], [3.661, 8.4, 16.947], [2.119, 10.332, 14.959], [4.305, 0.868, 19.534], [6.632, 6.271, 21.316], [8.613, 8.003, 15.721], [5.681, 7.205, 16.046], [9.678, 0.829, 19.48], [4.574, 2.814, 18.0], [5.612, 4.402, 11.695]]}, "run_times": ["melt and quench of 2 cells with the learned potential PET-MAD, 64 runs (183 atoms): 2,606 to 5,944 s each on 4 vCPUs (AMD EPYC, Intel Xeon).", "r²SCAN relaxation, 127 runs (183 atoms): 111 to 763 s each on 16 vCPUs (AMD EPYC, Intel Xeon).", "HSE06 single point, 4 runs (183 atoms): 611 to 882 s each on 16 vCPUs (AMD EPYC, Intel Xeon)."]}